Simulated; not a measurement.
{"formula": "Ca2VWO6", "space_group": "P2_1/c", "property": "magnetic ground state among collinear orders", "method": {"name": "r²SCAN+U (U = 1 eV on V and 3 eV on W)", "program": "dft", "known_error": "On oxides and halides with a U in our tests, it told rightly whether a magnet has a net moment or is an antiferromagnet in 158 of 184, missed measured ordered moments by 0.3 μB on average, and gave an order to 10 of 11 that really have none. Its competing phases and elements may have used one too. Put on one zero, their energies agreed within 0.13 meV per atom in nine of ten, but about one magnetic run in fifty ended in another state."}, "notes": ["The moments are spins alone, and a site's is that within a sphere whose radius is about 0.4 of its atom's shortest bond.", "The values with spin–orbit coupling rest on a further run, with no atom moved and the spins started along c. All the others leave it out.", "In our tests on oxides, the gap in r²SCAN with a U missed measured ones by 0.5 eV on average, and was about as often too wide as too narrow."], "caution": "Some of these results are doubtful; see the notes after them.", "values": {"magnetic_order": "antiferromagnetic", "kind_of_order_is_decided_in_this_method": true, "net_moment_μB_per_formula_unit": 0.0, "site_moments_μB": {"V": [1.99, -1.99], "W": [0.07, -0.07]}, "with_spin_orbit": {"sizes_of_spin_moments_μB": {"V": 1.98}}, "without_it_on_the_same_k_points": {"sizes_of_spin_moments_μB": {"V": 1.99}}, "list_of_orders": [{"order": "the ground state's order (spins opposed in none of the V–V pairs at 5.41 Å, all at 5.47 Å and none at 5.58 Å)", "energy_meV_per_magnetic_atom": -26}, {"order": "spins opposed in all of the V–V pairs at 5.41 Å, half at 5.47 Å and all at 5.58 Å", "energy_meV_per_magnetic_atom": -22}, {"order": "spins opposed in none of the V–V pairs at 5.41 Å, half at 5.47 Å and all at 5.58 Å", "energy_meV_per_magnetic_atom": -17.5}, {"order": "spins opposed in all of the V–V pairs at 5.41 Å, half at 5.47 Å and none at 5.58 Å", "energy_meV_per_magnetic_atom": -12.1}, {"order": "parallel spins", "energy_meV_per_magnetic_atom": 0}]}, "structure": {"cell": {"a": 5.411, "b": 5.575, "c": 9.422, "beta": 124.83}, "sites": [["Ca", "4e", 0.2368, 0.0518, 0.7482], ["V", "2a", 0, 0, 0], ["W", "2d", 0.5, 0, 0.5], ["O", "4e", 0.1685, 0.1943, 0.4571], ["O", "4e", 0.2606, 0.7151, 0.4518], ["O", "4e", 0.3469, 0.0274, 0.259]], "relaxed_in": "r²SCAN+U (U = 1 eV on V and 3 eV on W)", "starting_structure": "a calculated one from the Materials Project"}, "ground_state": {"method": "r²SCAN+U", "program": "dft", "energy_above_hull_meV_per_atom": 2}, "notes_on_the_results": {"notes": ["By their coarse meshes of k-points, the list's energies can be several meV off.", "The lowest calculated mixture of competing phases rests on the fitted energy of W, with which that metal's compounds are usually off by 0.1 eV for each of its atoms, and seldom by over 0.3. Alloys and other metal-rich compounds of W are left out in r²SCAN+U, and one of them might lower the mixture.", "Spins are parallel out to 5.41 Å, and opposed in all of the V–V pairs at 5.48 Å and in none at 5.57 Å. The spins form alternating (001) layers, 3.9 Å apart.", "This is the lowest state found from nine collinear starts. The list's distances and energies, per V, are from rougher runs with fewer k-points, on the structure relaxed from parallel spins. With the two compared states relaxed and with the full k-points, this state lies 28 meV per V below parallel spins. The list leaves out further states, from −12.1 up."]}}